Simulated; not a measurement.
{"formula": "YCu3Ni4O12", "space_group": "Im-3", "property": "magnetic moments under pressure", "method": {"name": "r²SCAN+U (U = 2.4 eV on Ni), from cells of slightly less and more volume with the shape and atoms relaxed, at 0 K", "program": "dft", "known_error": "In our tests of r²SCAN on three strongly magnetic metals, the net moment's fall with pressure was within 12% of the measured one in two of them, but three times too small in YFe₂, and in 29 crystals whose d ln m/d ln V was 1 or more, another meta-GGA found no magnetic order in half, and typically differed by a factor of two in the rest."}, "notes": ["The remaining notes are on the crystal's structure and ground state.", "r²SCAN binds monovalent Cu in oxides too weakly against divalent Cu and the metal, by about 0.1 eV for each Cu atom in our test against measurement. So it makes Cu₂O unstable against CuO and Cu, though the real one is stable.", "r²SCAN+U can choose the wrong magnetic order, or give one to a crystal that really has none."], "caution": "The crystal's structure or ground state is in some doubt; see the notes after the results.", "structure": {"cell": {"a": 7.185}, "sites": [["Y", "2a", 0, 0, 0], ["Cu", "6b", 0, 0.5, 0.5], ["Ni", "8c", 0.25, 0.25, 0.25], ["O", "24g", 0, 0.1702, 0.3071]], "relaxed_in": "r²SCAN+U (U = 2.4 eV on Ni)", "starting_structure": "a calculated one from the Materials Project"}, "values": {"log_moment_slope_with_log_volume": 1.6, "hydrostatic_bulk_modulus_GPa": 208}, "ground_state": {"method": "r²SCAN+U", "program": "dft", "energy_above_hull_meV_per_atom": 12, "magnetic_order": "ferromagnetic"}, "notes_on_the_results": {"notes": ["With 2% less and more volume (steps of 0.02 in ln V), and the shape and atoms relaxed, in the same magnetic order, the pressure changes by +4.36 and −3.94 GPa, which is a bulk modulus of 208 GPa.", "The integral of the spin density's size, which is 0.30 μB per atom, changes by −3.09% when squeezed and by +3.32% when stretched, so d ln m/d ln V is 1.60. The net moment doesn't change.", "The remaining notes are on the crystal's structure and ground state.", "The Ni ions lie on a symmetry axis and, by a rough count from the net moment, may have their d level partly filled, and no run started from a Jahn–Teller distortion that alternates from ion to ion. So r²SCAN+U could have missed a gap that needs such a distortion, or an order of the orbitals or charges.", "The crystal comes out as a metal with its U, which suits insulators: a U favours moments, and an order of charges or orbitals that would open a gap can be missed."]}, "run_times": {"this_property": ["r²SCAN+U relaxation in a fixed cell, 3 runs (20 atoms, 8×8×8 k-mesh, spin-polarised): from 23 s (2 steps) to 29 s (3 steps) on 16 vCPUs (AMD EPYC), summing to 79 s."]}}